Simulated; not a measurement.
{"formula": "YbPdGa", "space_group": "Pnma", "property": "surface energy and work function", "of": {"face": "(1 0 1)", "termination": "YbPd, with Yb at 0.16 Å beneath it as cut"}, "method": {"name": "r²SCAN on a slab", "program": "dft", "known_error": "In our r²SCAN tests, work functions were 0.2 eV too low on average and up to 0.7 (37 faces of 16 crystals), and five elements' mean surface energies within 21% of measurement; compounds' are untested."}, "notes": ["The surface stress is rough: in our test on one face of a metal, it went from 0.8 to 1.9 N/m with the mesh and the thickness.", "The cut breaks 13.2 Yb–Ga (3.16 to 3.23 Å), 13.2 Yb–Pd (2.93 to 3.12 Å), 4.4 Pd–Ga (2.59 Å) and 4.4 Yb–Yb (3.57 Å) bonds per nm², for the two new faces together.", "The slab is bare and stoichiometric. A learned potential (PET-OMat) chose its cut and starting positions, from which r²SCAN relaxed it. A reconstruction may have been missed, and no other thickness was tried.", "The values leave out spin–orbit coupling.", "The remaining notes are on the crystal's structure and ground state.", "r²SCAN binds trivalent Yb too weakly, by about 0.6 eV for each Yb atom beyond its usual error, and divalent YbCl₂ by 0.4, in our tests against measurement. It also puts Yb's filled 4f levels too high, which narrows the gap of a compound of divalent Yb or closes it."], "caution": "The crystal's structure or ground state is in some doubt; see the notes after the results.", "values": {"surface_energy_J_per_m2": 1.01, "work_function_eV": 3.05, "tensile_surface_stress_averaged_over_directions_N_per_m": 0.6, "outer_atoms_move_out_from_slab_middle_A": {"Yb": -0.04, "Pd": -0.31}}, "structure": {"cell": {"a": 6.927, "b": 4.399, "c": 7.635}, "sites": [["Yb", "4c", 0.0178, 0.25, 0.192], ["Pd", "4c", 0.2858, 0.25, 0.8955], ["Ga", "4c", 0.1676, 0.25, 0.5733]], "relaxed_in": "r²SCAN", "starting_structure": "a calculated one from the Materials Project", "slab": {"atoms": 36, "thickness_A": 15.4, "surface_cell": {"a": 4.4, "b": 10.31, "gamma": 90.0}}}, "ground_state": {"method": "r²SCAN", "program": "dft", "energy_above_hull_meV_per_atom": 0, "magnetic_order": "none"}, "notes_on_the_results": {"notes": ["Another cut of this face gives 1.18 J/m².", "The remaining notes are on the crystal's structure and ground state.", "Learned potentials relaxed some other structures of this formula and put them higher, and DFT didn't calculate them, so one may still be lower.", "Spin–orbit coupling takes the ground state's density of states at the Fermi level from 0.94 to 1.65 per eV per atom. So large a change may come from a sharp peak, and is then unreliable."]}, "run_times": {"this_property": ["The learned potential PET-OMat, first guess at the structure, which DFT may not use (12 atoms): 12 s on 4 vCPUs (AMD EPYC).", "The learned potential PET-OMat, screening and relaxations of candidate slabs, 4 runs (at most 112 atoms): from 35 s (1 face) to 4.0 min (14 faces) on 16 vCPUs (AMD EPYC), summing to 6.8 min.", "r²SCAN relaxation in a fixed cell, 7 runs (cell with vacuum): from 43 s (24 atoms, 54 k-points, 5 steps) to 3.8 min (48 atoms, 27 k-points, 4 steps) on 16 vCPUs (Intel Xeon), summing to 13 min.", "r²SCAN single point, 11 runs: from 30 s (12 atoms, 936 k-points) to 6.7 min (48 atoms, 52 k-points, cell with vacuum) on 16 vCPUs (Intel Xeon), summing to 19 min.", "Together these used 10 vCPU-hours.", "These runs were for 7 cuts of its faces together."]}}